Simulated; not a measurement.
{"formula": "YScCu2Si2", "space_group": "P-3m1", "property": "optical response and colour of a metal", "method": {"name": "r²SCAN", "program": "dft", "known_error": "In our tests on 21 metals, its reflectance near 633 nm missed the measured one by 4 percentage points in the median, but by 19 to 28 in copper, TiN and AuAl₂, and in an earlier test by 38 in VN."}, "notes": ["The spectrum is that of independent particles, without local fields or spin–orbit coupling. The free electrons' damping isn't calculated, but taken as 0.1 eV. The transitions between bands are smeared by 0.1 eV, and their lifetimes, which would smooth peaks and dips, are left out.", "A reflectance is a flat surface's at normal incidence, and the colour is that of its mirror reflection in daylight. They and ε are means over polarisations. The film is free-standing and has that mean ε, and the sunlight is AM1.5G. The sphere is far smaller than the wavelength, and a value for a range is a mean over photon energy.", "r²SCAN puts the filled d bands of Cu too high, so any transitions from them begin too low, in a true metal by some tenths of an eV.", "The lowest plasmon is taken as the first energy at which ε₁ rises through zero with an ε₂ under 2, or under 5 if that zero is sharp. The strongest peak of energy loss can lie far higher. Over 8 eV ε₁ often grazes zero, so the plasmon can be many eV wide, and another zero could have counted. Its energy hasn't been tested against measurement."], "structure": {"cell": {"a": 4.076, "c": 7.153}, "sites": [["Y", "1a", 0, 0, 0], ["Sc", "1b", 0, 0, 0.5], ["Cu", "2d", "1/3", "2/3", 0.2816], ["Si", "2d", "1/3", "2/3", 0.7326]], "relaxed_in": "r²SCAN", "starting_structure": "a calculated one from the Alexandria database"}, "values": {"unscreened_plasma_energy_of_free_electrons_eV": 3.15, "least_unscreened_plasma_energy_over_polarisations_eV": 2.22, "polarisation_of_plasmon_and_onset": "across c", "lowest_plasmon_eV": 15.41, "interband_onset_eV": null, "reflectance_percent": {"450 nm": 37, "550 nm": 47, "633 nm": 58, "650 nm": 59}, "permittivity_at_633_nm": {"ε1": -3.9, "ε2": 16}, "interband_ε2": {"0.5 eV": 33, "0.75 eV": 38, "1 eV": 32, "1.25 eV": 28, "1.5 eV": 23, "2 eV": 15, "3 eV": 8.3, "5 eV": 10}, "plasmonic_quality_−ε1/ε2_at_633_nm": 0.24, "colour_CIELAB": {"L*": 75, "a*": 4, "b*": 14, "C*": 14}, "sunlight_absorbed_by_an_opaque_piece_percent": 47, "daylight_through_a_10_nm_film_percent": 35, "width_of_hyperbolic_range_eV": 0.0, "absorption_of_a_small_sphere_in_water_um2_per_um3": {"400 to 700 nm": 21, "700 to 1350 nm": 4.9}, "mean_interband_ε2_from_800_to_2500_nm": 31}, "ground_state": {"method": "r²SCAN", "program": "dft", "energy_above_hull_meV_per_atom": 14, "magnetic_order": "none"}, "notes_on_the_results": {"notes": ["The free electrons' plasma energy is 3.15 eV (3.5 across c and 2.2 along c). The plasmon is given for light polarised across c, where the crystal conducts best. That polarisation's ε₁ first rises through zero at 0.71 eV, but with an ε₂ of 22 that is too damped to count as a plasmon. The lowest zero that is sharp, or has little loss, is the plasmon at 15.41 eV.", "Up to 8 eV, the mean ε₂ of the transitions between bands has local peaks of 40 at 0.8 eV and 12 at 3.8 eV. For light polarised across c, the ε₂ of the transitions between bands is already over 1 at 0.3 eV, the lowest energy that is looked at, so no onset is given. A clear window, in which it stays under 1 just above the plasmon, is looked for only where the plasmon lies under 5 eV.", "At 633 nm, depending on the polarisation, it reflects 55% across c and 64% along c, a contrast of 9 points.", "Between 0.5 and 5 eV, a small sphere of it in water absorbs with its most prominent peak at 2.76 eV, where its cross-section for each volume is 26 μm² per μm³ and ε is 0.83 + 9.3i for the polarisation that absorbs most. By 5 eV that cross-section has risen further, to 53. The sphere's plasmon needs ε₁ near −3.5 and a small ε₂.", "From 3.85 eV to 5.04 eV, ε₁ is negative for one polarisation and positive for another, and that is the widest of several such stretches. But to count as hyperbolic it has to be larger in size than ε₂ in both, and no such range is 0.05 eV wide. Within that stretch it comes nearest at 4.33 eV, where ε is 1.8 + 12i across c and −1.5 + 10i along c."]}, "run_times": {"this_property": ["r²SCAN single point with independent-particle optics (6 atoms, 648 k-points, 78 bands, k·p interpolation between the k-points): 51 s on 4 vCPUs (AMD EPYC)."]}}